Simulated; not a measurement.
{"formula": "K2Te3", "space_group": "Pnma", "property": "spin–orbit splittings at the band edges", "method": {"name": "r²SCAN with spin–orbit coupling", "program": "dft", "known_error": "In our tests on 11 semiconductors with no atom heavier than tellurium, r²SCAN's split-off energies were typically 5% under the measured ones (in Carrier and Wei, arXiv:cond-mat/0403409), while its gaps are usually too narrow, and its spin splittings have had only one test against measurement (Sakano et al., arXiv:1205.3005)."}, "notes": ["The bands, and so the gap, were made self-consistent with spin–orbit coupling, with no atom moved.", "The crystal has an inversion, which with time reversal keeps every level twofold, so no band's spins are split.", "Coordinates of k are in the reciprocal axes of the conventional cell.", "The remaining notes are on the crystal's structure and ground state.", "Without spin–orbit coupling, a narrow gap in r²SCAN+rVV10 of a compound of Sb, Te, Hg or Tl can be too wide as well as too narrow."], "caution": "The crystal's structure or ground state is in some doubt; see the notes after the results.", "structure": {"cell": {"a": 15.983, "b": 10.077, "c": 4.569}, "sites": [["K", "8d", 0.1232, 0.0296, 0.2199], ["Te", "4c", 0.0169, 0.25, 0.696], ["Te", "4c", 0.2392, 0.25, 0.7915], ["Te", "4c", 0.3767, 0.25, 0.1882]], "relaxed_in": "r²SCAN+rVV10", "starting_structure": "a measured one from the Crystallography Open Database"}, "values": {"r²SCAN_gap_without_the_coupling_eV": 0.83, "r²SCAN_gap_with_the_coupling_eV": 0.81, "valence_top_at": "near k = (0.21, 0, 0)", "conduction_bottom_at": "near k = (0, 0, 0.21)", "valence_spin_splitting_meV": 0, "valence_spin_splitting_coefficient_α_eV_Å": 0, "conduction_spin_splitting_meV": 0, "conduction_spin_splitting_coefficient_α_eV_Å": 0}, "ground_state": {"method": "r²SCAN+rVV10", "program": "dft", "energy_above_hull_meV_per_atom": 0, "magnetic_order": "none"}, "notes_on_the_results": {"notes": ["Without the coupling, neither edge is a threefold level that lies clear of the other bands, so no split-off energy is given.", "The remaining notes are on the crystal's structure and ground state.", "Learned potentials relaxed some other structures of this formula and put them higher, and DFT didn't calculate them, so one may still be lower."]}, "run_times": {"this_property": ["r²SCAN single point, 2 runs (20 atoms): 26 s (60 k-points) and 32 s (16 k-points) on 4 vCPUs.", "r²SCAN single point with band energies, 2 runs (20 atoms, 36 k-points): 34 s (bands at 26 k-points) and 93 s (bands at 73 k-points) on 4 vCPUs (Intel Xeon 6975P-C).", "r²SCAN+SOC single point with band energies (20 atoms, 30 k-points, with a search for the band edges over many further k-points): 49 s on 16 vCPUs (AMD EPYC).", "Together these used 25 vCPU-minutes."]}}